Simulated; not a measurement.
{"title": "First ligand exchange, on α-cristobalite SiO₂(101) with 4.9 single silanols per nm²: FeCp₂ binds at O–H and loses Cp as CpH", "sort": "first ligand exchange", "process": "Steps of this sort occur in a precursor's half-cycle of atomic layer deposition. These molecules and this surface are one of many combinations that were calculated for comparison, and need not be a working process.", "equation": "O–H* + FeCp₂ → O–Fe(C₅H₅)* + CpH", "notation": "A star marks what is bound to the surface. Cp is cyclopentadienyl.", "surface": "α-cristobalite SiO₂(101) with 4.9 single silanols per nm²", "molecules": ["FeCp₂, bis(cyclopentadienyl)iron", "CpH, cyclopentadiene"], "series": [{"series": "on several surfaces: FeCp₂ binds at X–H and loses Cp as CpH", "what_changes": "the surface", "here": "α-cristobalite SiO₂(101) with 4.9 single silanols per nm²"}, {"series": "on α-cristobalite SiO₂(101) with 4.9 single silanols per nm²: M(C₅H₅)₂ binds at O–H and loses Cp as CpH", "what_changes": "the central atom M", "here": "Fe"}, {"series": "on α-cristobalite SiO₂(101) with 4.9 single silanols per nm²: FeL₂ binds at O–H and loses L as HL", "what_changes": "the ligand L", "here": "Cp"}], "method": {"slab": "The slab was cut from the bulk crystal, with two sheets of tetrahedra. Its lowest layers are held at the bulk's places, and their cut bonds are capped with H. Its top was annealed with the learned potential PET-MAD-S 1.6, and r²SCAN+rVV10 then chose among several forms. The cell has r²SCAN+rVV10's own lattice constants. For this record DFT relaxed all but the 40 held atoms of the slab's 112 (Si₃₂H₁₆O₆₄), in a periodic cell of 12.86 by 12.86 Å at 99° (1.63 nm²) that is 27.5 Å high.", "dft": "Plane-wave PAW DFT in our DFT code, with a cutoff of 540 eV (around which the plane waves fade out), the Γ point alone, Gaussian smearing of 0.01 eV and a dipole correction. Each gas is one molecule in a box, at the same cutoff. Structures were converged on r²SCAN+rVV10's own forces, to 0.03 eV/Å unless a doubt says otherwise, by our optimiser, in which a learned potential only chooses the next point. Each energy is then a single point with a search for lower electronic states, magnetic ones included. The values in HSE06-D3(BJ), rev-vdW-DF2, RPBE and ωB97M-V are such single points on r²SCAN+rVV10's structures, and not those methods' own minima or saddles. RPBE has no dispersion term, so can put a state that dispersion binds, as it does a large adsorbed molecule, far too high.", "search": "Paths were searched with the potential PET-MAD (PET-MAD-S 1.6, learned from r²SCAN without spin), with D3(BJ) added. From 16 choices of reacting atoms it relaxed 219 poses with the bonds half made, tried to climb from 32 of them to saddles, and drove the bonds from 20 other starts, and found 41 paths, repeats included. The choices were of these sorts: at an OH bonded to one Si, with that group's own hydrogen; at an OH bonded to one Si, with the proton of a neighbour, an OH bonded to one Si; at an OH bonded to one Si, with that group's own hydrogen, from a start that also touches an OH bonded to one Si. A second learned potential made 182 further searches for saddles and relaxed 200 poses of the adsorbed gas. 3 of the lowest paths were then tried in DFT. The record gives one that runs downhill from the gas if there is one, and otherwise the lowest, preferring those without side reactions. Each saddle has a negative curvature in DFT, and was followed down on both sides. A lower path, or another reaction altogether, may exist. Any barrier between the gas and the path's start wasn't searched for in DFT.", "zero_point_terms": "They are harmonic, from the vibrations of 14 atoms at and around the reacting bonds, with all the others held. Each is for r²SCAN+rVV10's own states, and needn't suit a method whose value is between others. None is given for a value whose free molecule isn't wholly among those atoms.", "warnings": "The optimiser's points go through the program's interface for dynamics, which can warn of a trajectory's energy whenever the search jumps to an unrelated structure. A real change of electronic state at a given structure shows against its single point, and is then listed as a doubt."}, "known_errors": ["This sort of step missed our check against measurements. Against 4 measured apparent activation energies, of silanes with silica's OH and of water with Al–CH₃, with zero-point terms added, r²SCAN+rVV10 was off by 0.27 eV on average (31% of their mean size), and too low in 2. On the same structures the error was 0.26 eV (30%) in HSE06-D3(BJ), 0.28 eV (33%) in rev-vdW-DF2, 0.48 eV (56%) in RPBE. Of 5 differences over 0.3 eV between those cases, r²SCAN+rVV10 had the right sign in 3, and was off by 0.45 eV (55%) on average. One reference was measured in supercritical CO₂, and one is our slope through two measured rates. No barrier of a metal precursor, or on a nitride, was checked. As a rough test of energies, one molecule's ligand exchanges in r²SCAN+rVV10 released this share of a whole cycle's measured heat, which includes the film's condensation: 72% for Al₂O₃.", "In 97 random steps of this kind, searched with one potential, a second search with twice the tries found a path more than 0.1 eV lower, or one with no barrier, in 16, where barriers averaged 0.9 eV. Three slower ones hadn't ended, and neither search can find a mechanism that wasn't among its routes.", "On our structures, mostly of non-metals, VASP's single points repeated 133 of r²SCAN+rVV10's barriers to 0.008 eV on average (1% of their mean size), and 159 reaction energies to 0.012 eV (1%). A finer k-mesh moved such values by under 0.01 eV on average (under 1%), and by 0.17 eV at most.", "Energies are electronic ones, extrapolated to no smearing, with no zero-point, thermal or entropy terms and no spin–orbit coupling. They hold for this slab and coverage, and the slab's size wasn't varied for this case."], "doubts": ["Some of these results are doubtful; see the notes after them."], "reacting_bonds": {"site_and_mechanism": "at an OH bonded to one Si, with that group's own hydrogen", "bonds_to_form": ["H109–C124", "Fe113–O105"], "bonds_to_break": ["O105–H109"], "bonds_free_to_break_or_stay": ["Fe113–C124", "Fe113–C125", "Fe113–C126", "Fe113–C127", "Fe113–C128"]}, "outcome": "One saddle was found on the path.", "values": [{"quantity": "barrier", "definition": "The energy of the saddle less that of the adsorbed complex. The path itself starts 0.24 eV above the latter, and no barrier between those two was calculated.", "eV": {"HSE06-D3(BJ)": 1.97, "rev-vdW-DF2": 2.53, "RPBE": 2.58, "ωB97M-V": 2.11}, "zero_point_term_to_add_eV": {"r²SCAN+rVV10": -0.19}}, {"quantity": "saddle's energy from the gas", "definition": "The energy of the saddle less that of the reactants apart. It's negative where the saddle lies below the gas's level.", "eV": {"HSE06-D3(BJ)": 1.19, "rev-vdW-DF2": 1.91, "RPBE": 2.8, "ωB97M-V": 1.34}}, {"quantity": "reverse barrier", "definition": "The energy of the saddle less that of the path's end.", "eV": {"r²SCAN+rVV10": 1.0, "HSE06-D3(BJ)": 0.85, "rev-vdW-DF2": 0.88, "RPBE": 1.02, "ωB97M-V": 0.9}, "agreement": "The slab's 4 methods with dispersion span 0.15 eV, or 15% of r²SCAN+rVV10's value.", "zero_point_term_to_add_eV": {"r²SCAN+rVV10": -0.16}}, {"quantity": "largest rise", "definition": "Each method's own largest rise from one state to a later one, between the reactants and the products, among the states that it calculated. In r²SCAN+rVV10 it's from the adsorbed complex to the saddle.", "eV": {"HSE06-D3(BJ)": 1.97, "rev-vdW-DF2": 2.68, "RPBE": 2.8, "ωB97M-V": 2.11}, "zero_point_term_to_add_eV": {"r²SCAN+rVV10": -0.19}}, {"quantity": "adsorption energy", "definition": "The energy of the adsorbed complex less that of the reactants apart. It's negative where the gas binds, before it reacts. Only places near the reacting sites were searched.", "eV": {"r²SCAN+rVV10": -0.74, "HSE06-D3(BJ)": -0.78, "rev-vdW-DF2": -0.62, "RPBE": 0.22, "ωB97M-V": -0.77}, "agreement": "The slab's 4 methods with dispersion agree on the sign, and span 0.16 eV, or 22% of r²SCAN+rVV10's value. RPBE, without dispersion, has the opposite sign to r²SCAN+rVV10."}, {"quantity": "reaction energy", "definition": "The energy of the products apart less that of the reactants apart. It's negative where the step releases energy. The surface after was relaxed from this path's end, and may not be in its lowest form.", "eV": {"r²SCAN+rVV10": 1.26, "HSE06-D3(BJ)": 0.36, "rev-vdW-DF2": 2.05, "RPBE": 1.72, "ωB97M-V": 0.61}, "agreement": "The slab's 4 methods with dispersion agree on the sign, and span 1.69 eV, or 134% of r²SCAN+rVV10's value. RPBE, without dispersion, has the same sign as r²SCAN+rVV10."}, {"quantity": "reaction energy to the lowest product found", "definition": "The same equation's energy, to the lowest product of a separate search over sites and conformers, which a learned potential proposed and DFT relaxed. No path to that product was calculated. This case's series take this value. Its route or site, before it relaxed: at an OH bonded to one Si, with that group's own hydrogen, from a start that also touches an OH bonded to one Si. In it O98 is bonded to Si74 and Fe113; O105 is bonded to H109, Si81 and Fe113; Fe113 is bonded to O98, C124, C125, C128, O105, C126 and C127.", "eV": {"r²SCAN+rVV10": 1.11, "HSE06-D3(BJ)": 0.3, "rev-vdW-DF2": 1.98, "RPBE": 1.75, "ωB97M-V": 0.48}, "agreement": "The slab's 4 methods with dispersion agree on the sign, and span 1.68 eV, or 151% of r²SCAN+rVV10's value. RPBE, without dispersion, has the same sign as r²SCAN+rVV10."}, {"quantity": "reaction energy before anything leaves", "definition": "The energy of the path's end less that of the reactants apart.", "eV": {"r²SCAN+rVV10": 0.48, "HSE06-D3(BJ)": 0.34, "rev-vdW-DF2": 1.02, "RPBE": 1.78, "ωB97M-V": 0.44}, "agreement": "The slab's 4 methods with dispersion agree on the sign, and span 0.68 eV, or 142% of r²SCAN+rVV10's value. RPBE, without dispersion, has the same sign as r²SCAN+rVV10."}, {"quantity": "desorption energy of what leaves", "definition": "The energy of the products apart less that of the path's end. It includes the surface's relaxation afterwards, and no barrier to it was searched for.", "eV": {"r²SCAN+rVV10": 0.77, "HSE06-D3(BJ)": 0.02, "rev-vdW-DF2": 1.03, "RPBE": -0.06, "ωB97M-V": 0.17}, "agreement": "The slab's 4 methods with dispersion agree on the sign, and span 1.01 eV, or 131% of r²SCAN+rVV10's value. RPBE, without dispersion, has the opposite sign to r²SCAN+rVV10.", "zero_point_term_to_add_eV": {"r²SCAN+rVV10": -0.08}}], "rate_constants": {"about": "log₁₀ of rates in s⁻¹ over one saddle at one site, by harmonic transition-state theory. Each takes its method's energies, and r²SCAN+rVV10's quantum vibrations of the atoms that the zero-point terms cover, with those under 50 cm⁻¹ raised to that. The spread is that of the methods with dispersion. It isn't the whole error, since tunnelling, other paths, anharmonic motion and the other atoms' entropy are left out. None is given where a barrier is too low for the theory, or from a molecule that the method binds by under 3kT. They haven't been checked against measurements, and aren't rates of growth or etching.", "tables": [{"of": "From the adsorbed complex over the saddle. The molecule can desorb instead, so this doesn't rank gases by how readily they react.", "rates": [{"celsius": 100, "log10_per_second": {"r²SCAN+rVV10": -14.4, "HSE06-D3(BJ)": -11.1, "rev-vdW-DF2": -18.7, "RPBE": null, "ωB97M-V": -13.0}, "spread_in_decades": 7.6}, {"celsius": 200, "log10_per_second": {"r²SCAN+rVV10": -8.6, "HSE06-D3(BJ)": -5.9, "rev-vdW-DF2": -11.9, "RPBE": null, "ωB97M-V": -7.4}, "spread_in_decades": 6.0}, {"celsius": 300, "log10_per_second": {"r²SCAN+rVV10": -4.7, "HSE06-D3(BJ)": -2.5, "rev-vdW-DF2": -7.5, "RPBE": null, "ωB97M-V": -3.8}, "spread_in_decades": 5.0}, {"celsius": 400, "log10_per_second": {"r²SCAN+rVV10": -2.0, "HSE06-D3(BJ)": -0.2, "rev-vdW-DF2": -4.4, "RPBE": null, "ωB97M-V": -1.3}, "spread_in_decades": 4.2}]}, {"of": "Backwards from the path's end over the saddle. The molecule can desorb instead, so this doesn't rank gases by how readily they react.", "rates": [{"celsius": 100, "log10_per_second": {"r²SCAN+rVV10": 1.4, "HSE06-D3(BJ)": null, "rev-vdW-DF2": 2.9, "RPBE": null, "ωB97M-V": null}}, {"celsius": 200, "log10_per_second": {"r²SCAN+rVV10": 3.9, "HSE06-D3(BJ)": null, "rev-vdW-DF2": 5.1, "RPBE": null, "ωB97M-V": null}}, {"celsius": 300, "log10_per_second": {"r²SCAN+rVV10": 5.5, "HSE06-D3(BJ)": null, "rev-vdW-DF2": 6.5, "RPBE": null, "ωB97M-V": null}}, {"celsius": 400, "log10_per_second": {"r²SCAN+rVV10": 6.7, "HSE06-D3(BJ)": null, "rev-vdW-DF2": 7.5, "RPBE": null, "ωB97M-V": null}}]}]}, "notes": ["Where two minima follow each other on the path, the saddle between them wasn't located. They can differ in conformation or in bonding.", "HSE06-D3(BJ)'s values are less sure, since the program warned of the surface after the step (dispersion reference change).", "rev-vdW-DF2's values are less sure, since the program warned of the saddle (changed spin).", "In rev-vdW-DF2 the atoms' moments differ much from r²SCAN+rVV10's in the saddle.", "RPBE's values are less sure, since the program warned of the saddle (changed spin).", "In RPBE the atoms' moments differ much from r²SCAN+rVV10's in the saddle."], "states": {"about": "All of these are r²SCAN+rVV10's, unless a key names another method. An atom's number is its place in the cell, and a bonded neighbour is any atom within about 1.3 times the sum of the covalent radii, which at a saddle can be a mere contact. Energies count from the surface before the step, with any arriving gas far away. An imaginary wavenumber is from DFT's curvature along a direction that the optimiser's model gave, so its size is a lower limit. Stiff vibrations are the harmonic ones above 1300 cm⁻¹, of the atoms around the reacting bonds alone. Atoms' moments are Hirshfeld's. A slab's gap and edges are those of the whole thin slab at its k-points, surface states and underside included, so they aren't the material's own. Where a molecule has no bound empty level, its LUMO is a state of its box. The dipole is the whole cell's, and is positive where its positive end is on top.", "in_order": [{"state": "the surface before the step", "is": "a minimum", "lengths_Å": {"O105–H109": 0.96}, "stiff_vibrations_per_cm": [3799], "bonded_neighbours_Å": {"O105": "H109 0.96, Si81 1.63", "H109": "O105 0.96"}, "bader_charges_e": {"O105": -1.45, "H109": 0.62}, "gap_eV": {"r²SCAN+rVV10": 6.72, "HSE06-D3(BJ)": 7.77}, "band_edges_from_the_vacuum_eV": {"r²SCAN+rVV10": {"highest_filled": -8.31, "lowest_empty": -1.59}, "HSE06-D3(BJ)": {"highest_filled": -9.17, "lowest_empty": -1.4}}, "dipole_e_Å": -0.08}, {"state": "the arriving gas", "is": "a molecule of FeC₁₀H₁₀", "lengths_Å": {"Fe113–C124": 2.03, "Fe113–C125": 2.03, "Fe113–C126": 2.03, "Fe113–C127": 2.03, "Fe113–C128": 2.03}, "bonded_neighbours_Å": {"Fe113": "10 C at 2.03 to 2.03", "C124": "H129 1.08, C125 1.43, C128 1.43, Fe113 2.03", "C125": "H130 1.08, C126 1.43, C124 1.43, Fe113 2.03", "C126": "H131 1.08, C125 1.43, C127 1.43, Fe113 2.03", "C127": "H132 1.08, C128 1.43, C126 1.43, Fe113 2.03", "C128": "H133 1.08, C127 1.43, C124 1.43, Fe113 2.03"}, "bader_charges_e": {"Fe113": 0.83, "C124": -0.12, "C125": -0.12, "C126": -0.12, "C127": -0.12, "C128": -0.12}, "homo_lumo_gap_eV": {"r²SCAN+rVV10": 3.41, "HSE06-D3(BJ)": 5.03}}, {"state": "the adsorbed complex", "is": "a minimum off the path, the lowest that was found with the gas whole, which may lie at another site", "energy_eV": -0.74, "lengths_Å": {"Fe113–C124": 2.05, "Fe113–C125": 2.03, "Fe113–C126": 2.03, "Fe113–C127": 2.03, "Fe113–C128": 2.05, "Fe113–H102": 2.72, "C128–H102": 2.43}, "bonded_neighbours_Å": {"H102": "O98 0.97", "Fe113": "10 C at 2.03 to 2.05", "C124": "H129 1.08, C125 1.42, C128 1.43, Fe113 2.05", "C125": "H130 1.08, C124 1.42, C126 1.43, Fe113 2.03", "C126": "H131 1.08, C125 1.43, C127 1.43, Fe113 2.03", "C127": "H132 1.08, C128 1.43, C126 1.43, Fe113 2.03", "C128": "H133 1.08, C127 1.43, C124 1.43, Fe113 2.05"}, "bader_charges_e": {"H102": 0.61, "Fe113": 0.82, "C124": -0.13, "C125": -0.11, "C126": -0.12, "C127": -0.12, "C128": -0.14, "sum over the atoms from the gas": 0.04}, "gap_eV": {"r²SCAN+rVV10": 3.38, "HSE06-D3(BJ)": 4.83}, "dipole_e_Å": 0.31}, {"state": "the path's start", "is": "a minimum", "energy_eV": -0.5, "lengths_Å": {"H109–C124": 2.42, "Fe113–O105": 3.72, "O105–H109": 0.96, "Fe113–C124": 2.03, "Fe113–C125": 2.02, "Fe113–C126": 2.03, "Fe113–C127": 2.03, "Fe113–C128": 2.03}}, {"state": "intermediate 1", "is": "a minimum", "energy_eV": 1.29, "lengths_Å": {"H109–C124": 1.88, "Fe113–O105": 2.09, "O105–H109": 1.0, "Fe113–C124": 3.16, "Fe113–C125": 3.04, "Fe113–C126": 2.36, "Fe113–C127": 2.1, "Fe113–C128": 2.61}}, {"state": "the saddle", "is": "a saddle", "lengths_Å": {"H109–C124": 1.42, "Fe113–O105": 1.96, "O105–H109": 1.21, "Fe113–C124": 3.03, "Fe113–C125": 3.31, "Fe113–C126": 2.82, "Fe113–C127": 2.15, "Fe113–C128": 2.31}, "angles_deg": {"O105–H109–C124": 155, "Fe113–C124–H109": 51, "H109–O105–Fe113": 97, "C124–Fe113–O105": 57, "C125–Fe113–O105": 65, "C126–Fe113–O105": 87, "C127–Fe113–O105": 105, "C128–Fe113–O105": 81}, "imaginary_wavenumber_per_cm": 1054, "bonded_neighbours_Å": {"O105": "H109 1.21, Si81 1.62, Fe113 1.96", "H109": "O105 1.21", "Fe113": "O105 1.96, C117 2.08, C118 2.10, C116 2.11, C114 2.11, C115 2.13, C127 2.15, C128 2.31", "C124": "H129 1.09, C125 1.44, C128 1.45", "C125": "H130 1.08, C126 1.38, C124 1.44", "C126": "H131 1.08, C125 1.38, C127 1.44", "C127": "H132 1.08, C128 1.41, C126 1.44, Fe113 2.15", "C128": "H133 1.08, C127 1.41, C124 1.45, Fe113 2.31"}, "bader_charges_e": {"O105": -1.45, "H109": 0.46, "Fe113": 1.03, "C124": -0.22, "C125": -0.06, "C126": -0.07, "C127": -0.15, "C128": -0.12}, "moments_muB": {"cell": -2.0, "Fe113": -1.9}, "gap_eV": {"r²SCAN+rVV10": 1.54, "HSE06-D3(BJ)": 3.13}, "dipole_e_Å": 0.12}, {"state": "the path's end", "is": "a minimum", "energy_eV": 0.48, "lengths_Å": {"H109–C124": 1.09, "Fe113–O105": 1.86, "O105–H109": 2.67, "Fe113–C124": 3.05, "Fe113–C125": 3.42, "Fe113–C126": 2.97, "Fe113–C127": 2.09, "Fe113–C128": 2.07}, "bonded_neighbours_Å": {"O105": "Si81 1.59, Fe113 1.86", "H109": "C124 1.09", "Fe113": "O105 1.86, C128 2.07, C127 2.09, C117 2.14, C114 2.15, C116 2.17, C118 2.20, C115 2.21", "C124": "H109 1.09, H129 1.10, C125 1.50, C128 1.51", "C125": "H130 1.08, C126 1.34, C124 1.50", "C126": "H131 1.08, C125 1.34, C127 1.46", "C127": "H132 1.08, C128 1.42, C126 1.46, Fe113 2.09", "C128": "H133 1.08, C127 1.42, C124 1.51, Fe113 2.07"}, "bader_charges_e": {"O105": -1.49, "H109": 0.06, "Fe113": 1.11, "C124": 0.04, "C125": -0.05, "C126": -0.04, "C127": -0.15, "C128": -0.15}, "moments_muB": {"cell": -2.0, "Fe113": -1.91}, "gap_eV": {"r²SCAN+rVV10": 1.62, "HSE06-D3(BJ)": 3.46}, "dipole_e_Å": 0.46}, {"state": "the surface after the step", "is": "a minimum", "lengths_Å": {"Fe113–O105": 1.84}, "bonded_neighbours_Å": {"O105": "Si81 1.60, Fe113 1.84", "Fe113": "O105 1.84, C118 2.14, C114 2.17, C117 2.21, C115 2.28, C116 2.30"}, "bader_charges_e": {"O105": -1.52, "Fe113": 1.22}, "moments_muB": {"cell": -4.0, "Fe113": -3.5, "O105": -0.12}, "gap_eV": {"r²SCAN+rVV10": 1.63, "HSE06-D3(BJ)": 3.64}, "band_edges_from_the_vacuum_eV": {"r²SCAN+rVV10": {"highest_filled": -4.99, "lowest_empty": -3.36}, "HSE06-D3(BJ)": {"highest_filled": -6.06, "lowest_empty": -2.42}}, "dipole_e_Å": 0.17}, {"state": "the leaving gas", "is": "a molecule of C₅H₆", "lengths_Å": {"H109–C124": 1.1}, "bonded_neighbours_Å": {"H109": "C124 1.10", "C124": "H129 1.10, H109 1.10, C128 1.50, C125 1.50", "C125": "H130 1.08, C126 1.35, C124 1.50", "C126": "H131 1.08, C125 1.35, C127 1.46", "C127": "H132 1.08, C128 1.35, C126 1.46", "C128": "H133 1.08, C127 1.35, C124 1.50"}, "bader_charges_e": {"H109": 0.03, "C124": 0.02, "C125": -0.05, "C126": -0.04, "C127": -0.04, "C128": -0.05}, "homo_lumo_gap_eV": {"r²SCAN+rVV10": 4.15, "HSE06-D3(BJ)": 5.0}}]}, "structures": {"about": "Positions in Å of the reacting groups and the atoms that hold them, with the vacuum along +z. The slab is periodic in its plane, so two bonded atoms may be printed a cell apart. The minima and saddles are r²SCAN+rVV10's.", "the path's start": "Si81 5.08 12.30 12.82; O105 5.03 11.76 14.34; H109 4.67 10.91 14.60; Fe113 4.25 9.60 17.27; C114 5.58 8.93 18.64; C115 5.47 10.35 18.71; C116 5.83 10.88 17.44; C117 6.17 9.79 16.59; C118 6.01 8.58 17.33; H119 5.35 8.23 19.43; H120 5.14 10.91 19.57; H121 5.82 11.92 17.15; H122 6.50 9.88 15.56; H123 6.17 7.58 16.95; C124 3.00 9.53 15.68; C125 2.71 10.67 16.51; C126 2.39 10.18 17.82; C127 2.48 8.75 17.79; C128 2.86 8.35 16.48; H129 3.28 9.53 14.64; H130 2.78 11.70 16.22; H131 2.15 10.78 18.68; H132 2.33 8.10 18.63; H133 3.05 7.35 16.14", "the saddle": "Si81 5.08 12.27 12.84; O105 5.01 11.66 14.34; H109 4.09 11.05 14.82; Fe113 6.13 11.68 15.95; C114 7.76 11.58 17.28; C115 7.42 12.95 17.07; C116 7.55 13.22 15.69; C117 7.98 12.02 15.05; C118 8.12 11.01 16.04; H119 7.73 11.07 18.23; H120 7.06 13.64 17.83; H121 7.32 14.16 15.20; H122 8.15 11.90 13.99; H123 8.43 9.99 15.87; C124 3.38 10.40 15.86; C125 2.86 11.59 16.48; C126 3.76 12.05 17.42; C127 4.82 11.09 17.55; C128 4.60 10.07 16.59; H129 2.78 9.61 15.41; H130 1.95 12.11 16.20; H131 3.67 12.96 18.00; H132 5.48 11.02 18.40; H133 5.11 9.12 16.53", "the path's end": "Si81 5.02 12.28 12.87; O105 4.80 11.67 14.32; H109 3.44 9.49 15.05; Fe113 5.79 11.50 15.89; C114 7.44 11.45 17.27; C115 7.08 12.83 17.09; C116 7.23 13.12 15.73; C117 7.72 11.93 15.07; C118 7.90 10.92 16.04; H119 7.38 10.91 18.20; H120 6.71 13.49 17.85; H121 7.00 14.06 15.24; H122 7.93 11.85 14.02; H123 8.26 9.92 15.86; C124 3.38 9.65 16.13; C125 2.49 10.80 16.51; C126 3.16 11.68 17.27; C127 4.52 11.19 17.52; C128 4.70 9.99 16.78; H129 3.00 8.70 16.54; H130 1.47 10.90 16.18; H131 2.77 12.60 17.68; H132 5.07 11.48 18.40; H133 5.39 9.21 17.06"}, "notes_on_the_results": {"doubts": ["Intermediate 1 lies 1.79 eV above the path's start. No path up to it was converged, so a higher saddle may lie there.", "The program warned of the lowest product in HSE06-D3(BJ) (dispersion reference change).", "A lower electronic state turned up at the path's end, and was relaxed there. The path itself was followed in a higher one.", "The total spin changes between intermediate 1 and the saddle. The crossing between the spin states wasn't calculated, and may lie higher or slow the step.", "The total spin changes between the path's end and the products apart. The crossing between the spin states wasn't calculated, and may lie higher or slow the step.", "The single point of the saddle has a force of 1.26 eV/Å, where the run that made its structure had 0.03.", "The program warned of the electronic state or energy of the saddle (changed spin)."]}, "run_times": ["search for the step's paths with the learned potential PET-MAD and D3(BJ) (133 atoms): 6,813 s on 16 vCPUs (Intel Xeon).", "first guesses at the step's saddles with the learned potential PET-MAD and D3(BJ) (133 atoms): 702 s on 16 vCPUs (AMD EPYC).", "searches for saddles and their ends with a learned potential, and not DFT, 3 runs (133 atoms): 28 to 452 s each on one shared H100.", "turning groups about their bonds, with no energies: 2 s on 4 vCPUs (AMD EPYC).", "relaxations with a learned potential, and not DFT, 2 runs (122 to 133 atoms): 27 to 39 s each on one shared H100.", "checks of the proposed structures with the learned potential PET-MAD and D3(BJ), 2 runs (133 atoms): 86 to 612 s each on 8 vCPUs (AMD EPYC).", "r²SCAN+rVV10 relaxation in our DFT code, with the learned potential PET-MAD choosing the steps, 17 runs (112 to 133 atoms): 40 to 1,719 s each on 16 vCPUs (AMD EPYC, Intel Xeon).", "r²SCAN+rVV10 single point in our DFT code, with a search for lower electronic states, 24 runs (112 to 133 atoms): 43 to 1,651 s each on 16 vCPUs (AMD EPYC, AMD EPYC 9755, Intel Xeon, Intel Xeon 6975P-C, Intel Xeon Platinum 8259CL, Intel Xeon Platinum 8488C).", "r²SCAN+rVV10 relaxation of a molecule in our DFT code, with the learned potential PET-MAD choosing the steps, 3 runs (11 to 21 atoms): 18 to 92 s each on 8 vCPUs (AMD EPYC, Intel Xeon).", "r²SCAN+rVV10 single point of a molecule in our DFT code, with a search for lower electronic states, 3 runs (11 to 21 atoms): 28 to 186 s each on 8 vCPUs (AMD EPYC, AMD EPYC 9755, Intel Xeon).", "r²SCAN+rVV10 search for saddles and their ends in our DFT code, with the learned potential PET-MAD choosing the steps, 4 runs (133 atoms): 1,039 to 10,987 s each on 16 vCPUs (AMD EPYC, Intel Xeon).", "search for the lowest product with the learned potential PET-MAD and D3(BJ) (133 atoms): 450 s on 16 vCPUs (Intel Xeon).", "rev-vdW-DF2 single point in our DFT code, with a search for lower electronic states, 2 runs (112 to 122 atoms): 34 to 210 s each on 16 vCPUs (AMD EPYC, AMD EPYC 9755).", "RPBE single point in our DFT code, with a search for lower electronic states, 2 runs (112 to 122 atoms): 29 to 150 s each on 16 vCPUs (AMD EPYC, AMD EPYC 9755).", "HSE06-D3(BJ) single point in our DFT code, with a search for lower electronic states (122 atoms): 21 s on one H100.", "ωB97M-V single point in our DFT code, with a search for lower electronic states (122 atoms): 74 s on one H100.", "rev-vdW-DF2 single point of a molecule in our DFT code, with a search for lower electronic states, 2 runs (11 to 21 atoms): 21 to 29 s each on 8 vCPUs (AMD EPYC 9755).", "RPBE single point of a molecule in our DFT code, with a search for lower electronic states, 2 runs (11 to 21 atoms): 11 to 17 s each on 8 vCPUs (AMD EPYC).", "HSE06-D3(BJ) single point of a molecule in our DFT code, with a search for lower electronic states (21 atoms): 20 s on one H100.", "ωB97M-V single point of a molecule in our DFT code, with a search for lower electronic states (21 atoms): 46 s on one H100.", "HSE06-D3(BJ) single point of a molecule in our DFT code, with a search for lower electronic states (11 atoms): 26 s on 8 vCPUs (AMD EPYC 9755).", "ωB97M-V single point of a molecule in our DFT code, with a search for lower electronic states (11 atoms): 96 s on 8 vCPUs (AMD EPYC 9755).", "HSE06-D3(BJ) single point in our DFT code, with a search for lower electronic states (112 atoms): 18 s on one H200.", "ωB97M-V single point in our DFT code, with a search for lower electronic states (112 atoms): 29 s on one H200.", "rev-vdW-DF2 single points on 4 structures in our DFT code, with a search for lower electronic states (133 atoms): 763 s on 16 vCPUs (Intel Xeon 6975P-C).", "RPBE single points on 4 structures in our DFT code, with a search for lower electronic states (133 atoms): 514 s on 16 vCPUs (Intel Xeon).", "HSE06-D3(BJ) single points on 4 structures in our DFT code, with a search for lower electronic states (133 atoms): 102 s on one H100.", "ωB97M-V single points on 4 structures in our DFT code, with a search for lower electronic states (133 atoms): 293 s on one H100.", "r²SCAN+rVV10 force constants by finite differences in our DFT code, 5 runs (112 to 133 atoms): 117 to 2,493 s each on 16 vCPUs (AMD EPYC, AMD EPYC 9755, Intel Xeon).", "r²SCAN+rVV10 force constants by finite differences in our DFT code, 2 runs (11 to 21 atoms): 261 to 306 s each on 8 vCPUs (AMD EPYC, AMD EPYC 9755)."]}